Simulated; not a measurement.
{"formula": "Ba2AuZn", "space_group": "Amm2", "property": "relaxed structure and formation energy", "method": {"name": "r²SCAN", "program": "dft", "known_error": "On alloys and other crystals with few anions or none in our tests, it missed measured formation enthalpies by 0.05 eV per atom and volumes by 1.5% on average. Its competing phases and elements may have used any of our builds. Put on one zero, their energies agreed within 0.13 meV per atom in nine of ten, but about one magnetic run in fifty ended in another state."}, "notes": ["A learned potential took the relaxation's first steps, and DFT finished it. No distortion of lower symmetry was looked for, except any that an order of spins or orbitals brings, so the crystal may be unstable against one.", "The values with spin–orbit coupling rest on a further run, with no atom moved. All the others leave it out.", "The hull is built from a list of measured and predicted phases of these elements, in the same method. Most of those were relaxed by a learned potential and then loosely by DFT, which in a few left the potential's cell as it was.", "In our tests the cohesive energies of 22 transition metals missed by 0.4 eV per atom on average, and a compound carries its elements' errors in proportion.", "The states at the Fermi level are averaged over about 0.1 eV.", "A label such as Ba1 counts that element's sites, in the structure's order.", "The formation energy is relative to bcc Ba, fcc Au and hcp Zn."], "caution": "Some of these results are doubtful; see the notes after them.", "structure": {"cell": {"a": 4.761, "b": 4.761, "c": 12.207}, "sites": [["Ba", "2a", 0, 0, 0], ["Ba", "2b", 0.5, 0, 0.2821], ["Au", "2a", 0, 0, 0.6974], ["Zn", "2b", 0.5, 0, 0.5847]], "relaxed_in": "r²SCAN", "before_relaxation": {"source": "a calculated one from the Alexandria database", "space_group": "Amm2", "cell": {"a": 4.807, "b": 4.742, "c": 12.468}, "sites": [["Ba", "2a", 0, 0, 0], ["Ba", "2b", 0.5, 0, 0.281], ["Au", "2a", 0, 0, 0.6992], ["Zn", "2b", 0.5, 0, 0.5805]]}}, "values": {"formation_energy_eV_per_atom": -0.478, "energy_above_hull_meV_per_atom": 18, "cohesive_energy_eV_per_atom": 2.72, "band_gap_eV": 0.0, "states_at_fermi_level_per_eV_per_atom": 0.82, "unenhanced_sommerfeld_coefficient_mJ_per_K2_per_mol_of_atoms": 1.93, "density_g_per_cm3": 6.45, "volume_Å3_per_atom": 34.58, "magnetic_order": "none", "formation_energy_with_spin_orbit_eV_per_atom": -0.484, "band_gap_with_spin_orbit_eV": 0.0, "states_at_fermi_level_with_spin_orbit_per_eV_per_atom": 0.78, "dimensions_of_bonding": 3, "is_polar": true, "nearest_neighbours_Å": {"Au–Zn": 2.75, "Ba–Au": 3.39, "Ba–Zn": 3.39}, "neighbours": {"Ba1": "3 Au (2 at 3.39 and 1 at 3.69 Å), 4 Zn at 3.52 Å and 6 Ba (2 at 4.19 and 4 at 4.29 Å)", "Ba2": "3 Zn (2 at 3.39 and 1 at 3.69 Å), 4 Au at 3.52 Å and 6 Ba (2 at 4.19 and 4 at 4.29 Å)", "Au": "2 Zn at 2.75 Å (120° apart) and 7 Ba (2 at 3.39, 4 at 3.52 and 1 at 3.69 Å)", "Zn": "2 Au at 2.75 Å (120° apart) and 7 Ba (2 at 3.39, 4 at 3.52 and 1 at 3.69 Å)"}, "lowest_mixture_of_other_formulas": [{"formula": "Ba3Au2", "space_group": "R-3", "share_of_atoms": 0.625, "formation_energy_eV_per_atom": -0.657, "structure_is_from": "the Materials Project"}, {"formula": "Ba2Zn3", "space_group": "Immm", "share_of_atoms": 0.268, "formation_energy_eV_per_atom": -0.215, "structure_is_from": "Alexandria"}, {"formula": "BaZn5", "space_group": "Cmcm", "share_of_atoms": 0.107, "formation_energy_eV_per_atom": -0.26, "structure_is_from": "the Materials Project"}], "energy_above_that_mixture_meV_per_atom": 18}, "notes_on_the_results": {"notes": ["Another structure of this formula, one from Alexandria in space group R3m, lies 12 meV per atom below the crystal. That structure has a formation energy of −0.490 eV per atom and 40.4 Å³ per atom, and is listed with 4 atoms in its primitive cell. On its own mesh of k-points, that structure's gap is zero in r²SCAN.", "No lower state came from starting with parallel or opposed spins."]}, "run_times": {"relaxation_and_ground_state": ["The learned potential PET-MAD, first guess at the structure, which DFT may not use (4 atoms): 9 s on 4 vCPUs (Intel Xeon).", "r²SCAN single point, 10 runs: from 9 s (4 atoms, 240 k-points, light settings) to 37 s (8 atoms, 120 k-points, spin-polarised, light settings) on 4 vCPUs (AMD EPYC), summing to 3.2 min.", "r²SCAN single point (8 atoms, 144 k-points, spin-polarised, light settings): 16 s on 16 vCPUs (Intel Xeon).", "r²SCAN relaxation (4 atoms, 270 k-points, 6 steps): 21 s on 4 vCPUs (AMD EPYC).", "r²SCAN relaxation (4 atoms, 1,512 k-points, 8 steps): 42 s on 16 vCPUs (AMD EPYC).", "r²SCAN single point with band energies (4 atoms, 320 k-points, bands at 256 k-points): 25 s on 4 vCPUs (AMD EPYC).", "r²SCAN single point with density of states (4 atoms, 972 k-points): 39 s on 4 vCPUs (AMD EPYC).", "r²SCAN+SOC single point with density of states (4 atoms, 972 k-points): 40 s on 16 vCPUs (AMD EPYC).", "Together these used 45 vCPU-minutes."]}}